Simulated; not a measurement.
{"formula": "CuCrO2", "space_group": "R-3m", "property": "the electronic and static permittivities, Born charges and optical vibrations at Γ", "method": {"name": "the dielectric response, starting from the crystal as relaxed in PBE", "program": "our DFT code", "run_in": "PBE", "as_run": ["Our DFT code calculated the response to a field and the vibrations at Γ by perturbation theory in PBE, for the relaxed crystal, in its magnetic order and averaged over that order's domains."], "by_quantity": ["birefringence: PBE, of the electrons alone, at long wavelengths; in size", "refractive index: PBE, of the electrons alone, at long wavelengths"], "in_general": "Perturbation theory gives the electronic permittivity and, except in most magnets, the Born charges. Where it can't take the ground state's functional, another stands in. Harmonic vibrations give the ions' part. Against measurements, r²SCAN's electronic permittivity was typically 5% off (HSE06's 2%), at worst 31% high or 66% low, and the top frequency 3%. Across 120 crystals, r²SCAN's static permittivity was typically 4% off below 20, and 21% above. Our DFT code gives the electrons' response and force constants. A repeat uses VASP. Our own scripts take slopes where runs give only forces or Berry phases, impose symmetry and sum rules, find the modes, and apply Gonze and Lee's formulas."}, "notes": ["Our DFT code calculated the response to a field and the vibrations at Γ by perturbation theory in PBE, for the relaxed crystal, in its magnetic order and averaged over that order's domains."], "values": {"electronic_permittivity": 8.75, "static_permittivity": 11.9, "refractive_index": 2.958, "birefringence": 0.248, "lowest_optical_vibration_at_Γ_in_cm⁻¹": 138, "highest_vibration_at_Γ_without_the_longitudinal_shift_in_cm⁻¹": 649, "highest_vibration_at_Γ_with_the_longitudinal_shift_in_cm⁻¹": 696}, "structure": {"cell": {"a": 2.97, "c": 17.324}, "sites": [["Cu", "3a", 0, 0, 0], ["Cr", "3b", 0, 0, 0.5], ["O", "6c", 0, 0, 0.1073]], "relaxed_in": "PBE", "starting_structure": "a measured one from the Crystallography Open Database"}, "notes_on_the_results": {"notes": ["Electronic permittivity ε∞, with the ions held: 9.23 in the plane of a and b and 7.79 along c, with a mean of 8.75. Well below the gap and above the vibrations, the mean gives a refractive index of 2.958, and the birefringence is 0.248, with the lower index for a field along c.", "Born charges in e, as means over directions: Cu +0.87 (principal values +0.57, +0.57 and +1.49), Cr +3.06 (principal values +1.87, +3.65 and +3.65), O −1.97 (principal values −2.11, −2.11 and −1.68).", "Static permittivity, with the ions free and the cell held: 13.3 in the plane of a and b and 9.00 along c, with a mean of 11.9. Of the 3.11 that the ions add to the mean, 2.71 comes from the vibration at 474 cm⁻¹ (kinetic energy 68% O and 31% Cr) and 0.40 from that at 648 cm⁻¹ (78% O and 13% Cr). The polar vibrations' mean frequency, weighted by what each adds and taken over inverse squares, is 489 cm⁻¹.", "Optical vibrations at Γ, without the longitudinal shift, in cm⁻¹: 138* (×2), 358*, 427 (×2), 474* (×2), 648*, 649. Those marked * are infrared-active. The lowest one's kinetic energy is 56% Cu, 33% Cr and 10% O, and the highest one's 100% O. With the field that a long polar wave brings, the highest frequency in any direction is 696 cm⁻¹, and that vibration's kinetic energy is 78% O and 13% Cr."]}, "run_times": {"this_calculation": ["Our DFT code, PBE DFPT Γ-point phonons, permittivity and Born charges with their ground state (16 atoms, 90 k-points, 384-point k-mesh for the field's response in a reduced basis, spin-polarised): 8.0 min on 16 vCPUs (AMD EPYC)."]}}